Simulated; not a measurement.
{"formula": "GdRu4B4", "space_group": "I4_1/acd", "property": "Bader charges", "method": {"name": "r²SCAN, with Bader's analysis of the density", "program": "our DFT code", "known_error": "In our tests on over 100 crystals, our DFT code's and VASP's mean charges of an element differed by 0.01 e in the median, and by about 0.3 e at most, in perchlorates, where our DFT code's match a calculation with all the electrons."}, "notes": ["A Bader charge is not an oxidation state: in a salt it's usually smaller, and in an alloy it also counts how the atoms share the space.", "Our own script averages the atoms' charges, and gives any maximum of the density on a bond between two like atoms of a non-metal or metalloid to those atoms.", "Electrons between the atoms, as in an electride, count as an atom's unless the density has a maximum there.", "The remaining notes are on the crystal's structure and ground state.", "r²SCAN can choose the wrong magnetic order in a metal."], "caution": "The crystal's structure or ground state is in some doubt; see the notes after the results.", "values": {"mean_charges_e": {"Gd": 1.65, "Ru": -0.17, "B": -0.25}, "mean_basin_volumes_Å3": {"Gd": 14.8, "Ru": 14.6, "B": 7.9}}, "structure": {"origin_choice": 2, "cell": {"a": 7.464, "c": 15.02}, "sites": [["Gd", "8b", 0, 0.25, 0.125], ["Ru", "32g", 0.1153, 0.1027, 0.4366], ["B", "32g", 0.1419, 0.0831, 0.2936]], "relaxed_in": "r²SCAN", "starting_structure": "a calculated one from the Open Quantum Materials Database"}, "ground_state": {"method": "r²SCAN", "program": "our DFT code", "energy_above_hull_meV_per_atom": 0, "magnetic_order": "antiferromagnetic", "kind_of_order_is_decided_in_this_method": false}, "notes_on_the_results": {"notes": ["The remaining notes are on the crystal's structure and ground state.", "The magnetic order is undecided, since the lowest states are too close to rank with confidence."]}, "run_times": {"this_property": ["Our DFT code, r²SCAN single point with Bader charges (36 atoms, 245 k-points, spin-polarised): 4.7 min on 16 vCPUs (AMD EPYC)."]}}